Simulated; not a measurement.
{"formula": "Tl2TaCl6", "space_group": "C2/m", "property": "magnetic ground state among collinear orders", "method": {"name": "r²SCAN+rVV10", "program": "dft", "known_error": "On insulators without a U in our tests, it told rightly whether a magnet has a net moment or is an antiferromagnet in 124 of 135, missed measured ordered moments by 0.4 μB on average, and gave an order to 9 of 22 that really have none. Its competing phases and elements may have used any of our builds. Put on one zero, their energies agreed within 0.13 meV per atom in nine of ten, but about one magnetic run in fifty ended in another state."}, "notes": ["The moments are spins alone, and a site's is that within a sphere whose radius is about 0.4 of its atom's shortest bond. That holds only a third to three quarters of a 4d or 5d ion's spin.", "The values with spin–orbit coupling rest on a further run, with no atom moved and the spins started along c. All the others leave it out.", "Without a U, the gap in r²SCAN+rVV10 of a compound with moments on an open d shell can be several times too narrow.", "The magnetic orders were compared without spin–orbit coupling, which is strong on Ta, and can change which is lowest."], "caution": "Some of these results are doubtful; see the notes after them.", "structure": {"cell": {"a": 11.719, "b": 7.066, "c": 5.688, "beta": 90.88}, "sites": [["Tl", "4i", 0.3432, 0, 0.7658], ["Ta", "2a", 0, 0, 0], ["Cl", "4i", 0.1607, 0, 0.2552], ["Cl", "8j", 0.0883, 0.2492, 0.7708]], "relaxed_in": "r²SCAN+rVV10", "starting_structure": "a calculated one from the Alexandria database"}, "values": {"magnetic_order": "antiferromagnetic", "kind_of_order_is_decided_in_this_method": true, "net_moment_μB_per_formula_unit": 0.0, "site_moments_μB": {"Ta": [0.52, -0.52]}, "with_spin_orbit": {"sizes_of_spin_moments_μB": {"Ta": 0.51}}, "without_it_on_the_same_k_points": {"sizes_of_spin_moments_μB": {"Ta": 0.52}}, "list_of_orders": [{"order": "the ground state's order (spins opposed in none of the Ta–Ta pairs at 5.69 Å and half at 6.84 Å)", "energy_meV_per_magnetic_atom": -8.3}, {"order": "spins opposed in all of the Ta–Ta pairs at 5.69 Å and half at 6.84 Å", "energy_meV_per_magnetic_atom": -5.4}, {"order": "spins opposed in none of the Ta–Ta pairs at 5.69 Å and all at 6.84 Å", "energy_meV_per_magnetic_atom": -0.9}, {"order": "parallel spins", "energy_meV_per_magnetic_atom": 0}]}, "ground_state": {"method": "r²SCAN+rVV10", "program": "dft", "energy_above_hull_meV_per_atom": 18}, "notes_on_the_results": {"notes": ["By their coarse meshes of k-points, the list's energies can be several meV off.", "The crystal's strongest bonds, judged by their lengths, formed layers before its relaxation, and now form a three-dimensional network.", "Spins are parallel out to 5.69 Å, and opposed in half of the Ta–Ta pairs at 6.84 Å and in all at 7.07 Å. The spins form alternating (110) layers, 6.1 Å apart.", "This is the lowest state found from 11 collinear starts. The list's distances and energies, per Ta, are from rougher runs with fewer k-points, on the structure relaxed from parallel spins. With the two compared states relaxed and with the full k-points, this state lies 8.4 meV per Ta below parallel spins. The list leaves out further states, from +1.7 up."]}}